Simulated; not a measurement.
{"formula": "Ga2O3", "space_group": "C2/m", "property": "an insulator's gap by GW with its levels iterated, and r²SCAN's screening held", "method": {"name": "evGW₀, starting from the crystal as relaxed in r²SCAN", "program": "VASP 6.6.1; our DFT code", "as_run": ["evGW₀, by VASP on top of our DFT code's G₀W₀, on the structure that r²SCAN relaxed in our DFT code, without spin–orbit coupling or phonons. The levels in G are iterated, while the orbitals and the screening stay r²SCAN's."], "by_quantity": ["band gap, least direct gap: evGW₀"], "in_general": "The quasiparticle levels are put back into the Green's function until they reproduce themselves, while the orbitals and the screening stay r²SCAN's. That suits s and p semiconductors, and fails where r²SCAN's bands are poor. Spin–orbit coupling and phonons are left out. On nine simple solids it missed measured gaps, with phonons' effect removed, by 0.1 eV on average and 0.4 at worst. Our DFT code calculates the first step and VASP the further cycles. Our own scripts extrapolate the first step in plane waves and k-points, add the cycles' change, and interpolate onto denser bands."}, "notes": ["evGW₀, by VASP on top of our DFT code's G₀W₀, on the structure that r²SCAN relaxed in our DFT code, without spin–orbit coupling or phonons. The levels in G are iterated, while the orbitals and the screening stay r²SCAN's."], "structure": {"cell": {"a": 12.257, "b": 3.039, "c": 5.808, "beta": 103.8}, "sites": [["Ga", "4i", 0.0905, 0, 0.2948], ["Ga", "4i", 0.3413, 0, 0.1855], ["O", "4i", 0.1642, 0, 0.6091], ["O", "4i", 0.1733, 0, 0.0635], ["O", "4i", 0.4963, 0, 0.7562]], "relaxed_in": "r²SCAN", "starting_structure": "a measured one from the Crystallography Open Database"}, "values": {"band_gap_by_evGW₀_in_eV": 5.12, "least_direct_gap_by_evGW₀_in_eV": 5.21}, "notes_on_the_results": {"notes": ["Band gap by evGW₀: 5.12 eV, indirect, from the zone-boundary point k = (1, 0, −0.5) to Γ. The least direct gap is 5.21 eV, at Γ. Other k-points, in another valley or along a flat band, lie so near an edge in energy that whether the gap is direct is too close to tell. Here k is in the reciprocal axes of the conventional cell.", "Between the two edge states r²SCAN gives a gap of 3.04 eV, one step of GW from it gives 4.84 and evGW₀ gives 5.12.", "One step keeps only the share Z of the correction, 0.78 at the top and 0.84 at the bottom, and iterating the levels restores part of the rest.", "Convergence: the first step is our DFT code's, extrapolated in its k-mesh and basis, with a remainder that is fitted to higher cutoffs in small cells. What the cycles add to it is VASP's, on 48 k-points with the screening cut off at 100 eV. The numerical error is about ±0.10 eV, its largest part from the first step's extrapolations."], "on_the_method": {"caveats": ["The numerical error is about ±0.10 eV, its largest part from the first step's extrapolations."], "uncertainty_of_the_calculation": {"band gap": "0.1 eV"}}}, "run_times": {"this_calculation": ["Our DFT code, G₀W₀@r²SCAN quasiparticle energies with their ground state, 5 runs (10 atoms): from 10 s (6 k-points, 283 bands, 100 eV screening cutoff) to 10 min (48 k-points, 283 bands, 100 eV screening cutoff) on 4 vCPUs, summing to 17 min.", "Our DFT code, G₀W₀@r²SCAN quasiparticle energies with their ground state (10 atoms, 72 k-points, 283 bands, 100 eV screening cutoff): 2.5 min on 16 vCPUs (AMD EPYC).", "Our DFT code, r²SCAN single point with band energies (10 atoms, 96 k-points, bands at 32 k-points): 9 s on 4 vCPUs (Intel Xeon)."]}}